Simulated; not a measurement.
{"material": "amorphous Hf₅₀Zr₂₇Al₁₃Nb₁₀ oxide", "family": "amorphous high-κ oxides", "design": {"base": "Hf", "second": "Al", "second_percent": 13, "third": "Nb", "third_percent": 10, "fourth": "Zr", "fourth_percent": 27, "nitrogen": 0}, "nominal_atomic_percent": {"Al": 4.36, "Hf": 16.75, "Nb": 3.35, "O": 66.5, "Zr": 9.05}, "method": "One cell of this glass, which learned potentials quenched from the melt and DFT then relaxed. One cell's values scatter about the glass's. Springs kept the hot anions from pairing. So fast a quench leaves more disorder than a real glass has, and the composition may really crystallise or unmix. VASP then calculated the cells in r²SCAN+rVV10 at one k-point, without spin. A cell counts as relaxed if no force is over 0.15 eV/Å. A learned potential proposes how the ions follow a strain or a field, and directions in which it slides are pinned. That can leave one cell's modulus a fifth too high. The moduli are Voigt's averages, an upper bound. Neighbours are counted within 1.32 times the cation's usual distance to its three nearest anions, and their means are over the cations. The mean bond length averages each kind of bond's median. The formation energy is from the elements' crystals and molecules, whose runs had their own cutoff and k-meshes, with no correction. The electrons' responses are plain r²SCAN's. The spectrum is of independent electrons on a finer mesh, with the empty bands raised by HSE06's shift. Tauc's line is fitted where α is 30,000 to 200,000 per cm, and no gap is given where it ends well below the cells' lowest transitions. The index is at 633 nm, from ε∞ in a finite field, with that spectrum's dispersion.", "check_against_measurements": {"summary": "Against measurements on dense films and bulk glasses of oxides and oxynitrides, this method's mean error, and its root-mean-square error in a change, were: density 1% low and 5% (45 cases); Young's modulus 18% low and 21% (29 cases); index 1% high and 3% (34 cases); dielectric constant κ 3% low and 37% (76 cases); Tauc gap 13% low and 23% (31 cases, and 1 with no value). Over amorphous materials of all sorts, they were 1% high and 2% for 50 bond lengths, and 1% high and 13% for 53 coordination numbers. No formation energy or thermal conductivity was compared.", "properties": {"density": {"bar": "met", "least_change_taken_as_resolved": "12%"}, "Young's modulus": {"bar": "missed, with an error in a change of 21% (23% among films), against a bar of 11% and 64% for predicting no change", "least_change_taken_as_resolved": "26%"}, "refractive index": {"bar": "missed, with an error in a change of 4.1% among films, against a bar of 3.5% and 19% for predicting no change", "least_change_taken_as_resolved": "7%"}, "dielectric constant κ": {"bar": "missed, with an error in a change of 37% (45% among films), against a bar of 15% and 90% for predicting no change", "least_change_taken_as_resolved": "57%"}, "Tauc gap": {"bar": "missed, with an error in a change of 23%, against a bar of 9% and 39% for predicting no change", "least_change_taken_as_resolved": "26%"}, "mean bond length": {"bar": "missed, with an error in a change of 2.7% among films, against a bar of 2% and 22% for predicting no change", "least_change_taken_as_resolved": "4%"}, "mean coordination number": {"bar": "missed, with an error in a change of 13% (15% among films), against a bar of 10% and 69% for predicting no change", "least_change_taken_as_resolved": "17%"}}}, "atoms_in_the_cell": {"Al": 4, "Hf": 17, "Nb": 4, "O": 68, "Zr": 9}, "density_g_per_cm3": 7.1, "youngs_modulus_gpa": 139.826, "mean_coordination": 6.118, "mean_bond_length_angstrom": 2.075, "formation_energy_ev_per_atom": -3.539, "static_dielectric_constant": 16.228, "refractive_index": 2.085, "tauc_gap_ev": 4.828, "bulk_modulus_gpa": 112.965, "shear_modulus_gpa": 54.041, "electronic_dielectric_constant": 4.207, "hse06_gap_between_levels_at_gamma_ev": 4.789, "failures": [], "structure_from_the_learned_potential": {"cubic_cell_side_angstrom": 10.92, "positions_angstrom": {"Al": [[0.523, 3.827, 5.19], [9.5, 1.67, 6.634], [7.214, 9.121, 10.103], [0.318, 1.111, 8.948]], "Hf": [[10.516, 3.194, 0.36], [6.787, 0.893, 8.382], [7.193, 3.485, 2.752], [3.74, 2.419, 8.998], [3.95, 3.516, 4.334], [7.991, 8.512, 2.831], [10.795, 9.484, 6.474], [5.043, 6.158, 1.926], [9.118, 5.909, 4.009], [3.817, 7.836, 9.907], [0.476, 8.77, 9.854], [1.428, 6.658, 0.935], [10.028, 1.078, 3.534], [6.02, 4.153, 10.101], [5.788, 6.549, 5.001], [5.655, 9.169, 6.921], [8.402, 7.73, 7.655]], "Nb": [[8.639, 4.394, 7.298], [2.859, 10.363, 7.973], [3.794, 5.14, 7.526], [8.6, 6.395, 0.176]], "O": [[3.104, 2.147, 2.892], [10.84, 5.475, 4.901], [3.991, 6.817, 3.875], [10.364, 7.133, 0.063], [10.489, 2.587, 9.454], [5.068, 3.631, 8.098], [4.795, 4.9, 5.79], [6.135, 0.619, 1.504], [3.748, 10.22, 1.491], [8.117, 2.197, 7.627], [5.21, 8.564, 5.131], [1.011, 8.916, 1.073], [3.995, 3.844, 10.538], [1.224, 2.065, 0.728], [9.013, 8.782, 6.12], [2.56, 9.426, 3.752], [3.483, 6.989, 0.857], [4.554, 0.176, 4.134], [9.127, 4.677, 10.879], [6.847, 9.996, 3.526], [8.296, 6.525, 1.978], [3.786, 4.555, 2.411], [0.826, 8.13, 5.31], [2.547, 3.914, 8.123], [5.815, 2.01, 9.78], [0.207, 10.604, 4.793], [2.842, 6.521, 6.667], [9.474, 5.993, 7.678], [7.939, 4.915, 5.693], [3.222, 2.136, 5.491], [7.976, 9.121, 0.827], [2.746, 9.705, 10.03], [7.167, 9.523, 8.277], [6.767, 3.357, 0.887], [9.85, 7.767, 3.382], [5.448, 9.04, 10.408], [1.163, 4.633, 0.885], [7.601, 7.214, 4.426], [9.03, 4.159, 3.066], [4.623, 0.383, 8.494], [10.487, 0.503, 7.463], [1.386, 7.033, 2.869], [4.048, 8.746, 7.974], [7.451, 0.073, 10.159], [1.827, 7.231, 9.874], [2.744, 10.589, 6.202], [6.477, 7.293, 6.923], [5.884, 7.925, 2.386], [1.3, 9.255, 7.977], [6.208, 5.215, 3.371], [7.938, 1.557, 3.036], [0.491, 2.332, 4.28], [6.31, 0.199, 6.456], [9.622, 1.708, 1.332], [0.293, 10.796, 10.225], [3.424, 1.415, 10.908], [2.172, 4.487, 4.907], [9.398, 10.201, 2.663], [10.237, 3.308, 6.521], [2.066, 1.177, 8.548], [7.439, 4.578, 8.699], [5.851, 2.672, 4.119], [6.238, 5.853, 0.316], [4.477, 6.147, 8.973], [9.899, 8.734, 8.558], [1.017, 0.217, 2.593], [7.799, 7.453, 9.686], [8.802, 1.045, 5.194]], "Zr": [[4.509, 9.27, 3.26], [1.869, 0.029, 0.76], [2.839, 3.232, 1.189], [2.031, 6.562, 4.794], [4.992, 0.105, 0.063], [2.456, 0.685, 4.313], [8.084, 0.32, 1.264], [0.553, 9.049, 3.238], [6.542, 0.769, 4.493]]}}, "structure_relaxed_by_dft": {"cubic_cell_side_angstrom": 10.824, "positions_angstrom": {"Al": [[0.547, 3.777, 5.269], [9.402, 1.666, 6.669], [7.13, 9.104, 10.021], [0.291, 1.093, 8.977]], "Hf": [[10.309, 3.185, 0.57], [6.663, 0.998, 8.371], [6.942, 3.261, 2.505], [3.534, 2.435, 8.919], [3.912, 3.382, 4.365], [7.956, 8.301, 2.735], [10.606, 9.446, 6.476], [5.115, 5.877, 1.845], [9.024, 5.616, 3.726], [4.071, 7.578, 9.985], [0.609, 8.63, 9.717], [1.508, 6.606, 0.983], [10.034, 1.027, 3.594], [5.619, 4.464, 9.706], [5.817, 6.499, 4.905], [5.491, 9.214, 6.766], [8.234, 7.723, 7.502]], "Nb": [[8.525, 4.375, 7.191], [2.955, 10.146, 8.084], [3.504, 5.024, 7.218], [8.665, 6.386, 10.806]], "O": [[3.082, 2.051, 2.933], [10.756, 5.318, 4.669], [4.012, 6.836, 3.922], [10.415, 7.026, 10.793], [10.391, 2.543, 9.56], [4.804, 3.562, 7.875], [4.762, 4.846, 5.661], [6.23, 1.391, 1.437], [3.801, 10.241, 1.55], [8.027, 2.277, 7.607], [5.557, 8.628, 4.891], [1.038, 8.772, 1.093], [3.669, 3.897, 10.396], [1.147, 2.028, 0.863], [8.791, 8.882, 6.019], [2.556, 9.201, 3.819], [3.492, 7.03, 1.123], [4.594, 0.058, 4.018], [8.98, 4.619, 10.565], [6.825, 10.038, 2.946], [8.064, 6.389, 1.712], [3.653, 4.516, 2.559], [0.625, 8.014, 5.259], [2.294, 3.832, 7.994], [5.762, 2.282, 9.694], [0.456, 10.609, 4.935], [2.865, 6.696, 6.607], [9.344, 6.007, 7.491], [7.976, 4.677, 5.479], [3.161, 1.981, 5.537], [8.098, 9.004, 0.739], [2.739, 9.545, 10.009], [7.023, 9.518, 8.21], [6.08, 4.142, 0.936], [9.809, 7.426, 3.05], [5.435, 9.118, 10.549], [1.053, 4.592, 1.018], [7.706, 7.031, 4.355], [8.884, 3.978, 2.508], [4.61, 0.445, 8.676], [10.31, 0.479, 7.542], [1.441, 6.959, 2.91], [4.224, 8.593, 8.191], [7.247, 0.152, 10.195], [2.008, 7.109, 9.845], [3.566, 10.146, 6.338], [6.354, 7.253, 6.798], [5.933, 7.643, 2.436], [1.363, 9.168, 7.807], [6.281, 5.043, 3.378], [7.98, 1.542, 3.143], [0.438, 2.464, 4.145], [6.226, 0.336, 6.429], [9.557, 1.49, 1.361], [0.333, 10.623, 10.174], [3.345, 1.445, 0.025], [2.227, 4.461, 5.289], [9.405, 9.961, 2.857], [10.202, 3.265, 6.561], [2.015, 1.064, 8.437], [7.182, 4.721, 8.434], [5.784, 2.542, 4.09], [5.605, 6.313, 10.72], [4.324, 5.907, 8.709], [9.879, 8.593, 8.411], [1.049, 0.129, 2.651], [7.689, 7.425, 9.527], [8.808, 0.906, 5.252]], "Zr": [[4.452, 8.972, 3.147], [1.871, 0.001, 0.814], [2.725, 3.217, 1.249], [1.97, 6.547, 4.799], [5.042, 0.34, 0.171], [2.577, 0.517, 4.3], [8.0, 0.239, 1.403], [0.503, 8.887, 3.24], [6.53, 0.665, 4.422]]}}, "run_times": ["melt and quench on the learned potential PET-MAD-S 1.6 (with VASP's single points, to correct its pressure), 6 runs (99 to 102 atoms): 5,184 to 6,758 s each on 4 vCPUs (AMD EPYC, Intel Xeon).", "r²SCAN+rVV10 relaxation in VASP, 6 runs (99 to 102 atoms): 415 to 1,597 s each on 16 vCPUs (AMD EPYC, Intel Xeon).", "r²SCAN response to a field in VASP, 4 runs (101 to 102 atoms): 1,409 to 2,681 s each on 16 vCPUs (AMD EPYC, Intel Xeon).", "r²SCAN+rVV10 force constants in VASP, 4 runs (101 to 102 atoms): 497 to 867 s each on 16 vCPUs (AMD EPYC).", "r²SCAN+rVV10 elastic constants in VASP, 6 runs (99 to 102 atoms): 1,110 to 1,604 s each on 16 vCPUs (AMD EPYC).", "HSE06 levels in VASP, 4 runs (101 to 102 atoms): 192 to 294 s each on 16 vCPUs (AMD EPYC, Intel Xeon).", "r²SCAN optical spectrum in VASP, 4 runs (101 to 102 atoms): 712 to 1,448 s each on 16 vCPUs (AMD EPYC, Intel Xeon)."]}